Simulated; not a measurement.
{"material": "ZrIr₂ on SiGe(110)", "family": "metallic compounds on silicon and germanium", "design": {"semiconductor": "SiGe", "face": "(110)", "contact": "ZrIr2"}, "name": "ZrIr₂ on SiGe(110)", "semiconductor": "SiGe", "semiconductor_face": "(110)", "contact": "ZrIr2", "contact_structure": "relaxed from COD 1522490", "contact_space_group": "Fd-3m", "spin": "none, so any magnetic order is left out", "terminating_element": null, "segregated_element": null, "method": "Periodic cells of alternating semiconductor and contact, each with two interfaces and its own orientation of the contact, which takes the strain. The learned potential PET-MAD chose each cell's endings and arrangement. Our DFT code then relaxed all but the semiconductor's middle in r²SCAN (PAW, 480 eV). A barrier joins r²SCAN's Fermi level to the bulk's HSE06 band edges through the electrostatic potential in that middle, with spin–orbit coupling in the valence edge. It and the interface energy are means of the cell's two interfaces. The interface energy is against the bulk semiconductor and the strained contact, whose strain energy is the learned potential's, at the chemical potentials given, which are in the middle of any range that is left free, and against the pure element for any added atoms. That with no reservoir has each cell at the potentials that favour it least, of those that the two crystals allow. A relaxation has settled once its forces are under 0.12 eV/Å and the next step promises under 0.03 eV, or once they are under 0.35 eV/Å and two steps have gained under 0.03 eV.", "check_against_measurements": {"summary": "This method failed its comparison with measurements on such contacts. Against published barriers of 12 compound contacts on Si and Ge, half of them sputtered nitrides and most with one reading, it was 0.30 eV off (root mean square). The difference between two contacts was 0.36 eV off, which is worse than the 0.26 eV of predicting none, and had the right sign in only 7 of 18 pairs that differ by 0.2 eV or more. Three of the nitrides, including the worst miss, had an amorphous layer at the interface, which the calculation lacks, but it fails without them too. SiGe and interface energies are unchecked. So these values are this method's, and aren't known to be a real contact's.", "properties": {}}, "notes": ["every interface is clean and at 0 K; the search lets the outer 3 to 4 Å of each crystal mix, which for a reactive metal can take up most or all of the contact, as that may be only 11 Å thick", "the search is short and can miss the lowest arrangement, and the barriers have no image lowering or band bending", "the k-mesh is shifted to leave out the zone's centre, so states at a band's very edge aren't sampled; a negative barrier means that the Fermi level lies in the band, and its size is rough", "VASP supplied the band edges' small steps from the k-mesh to the true extrema, and the spin–orbit shift", "SiGe is an ordered crystal, which stands for the alloy with equal parts"], "caution": "Some of these results are doubtful; see the notes after them.", "electron_barrier_eV": 0.56, "hole_barrier_eV": 0.47, "hse06_band_gap_eV": 1.03, "interface_energy_J_per_m2": 0.25, "interface_energy_with_no_reservoir_J_per_m2": 0.62, "values_are": "means over the cells", "cells_without_a_result": 0, "barrier_standard_error_eV": 0.1, "barrier_standard_error_is": "from the difference between a cell's two interfaces", "chemical_potentials_against_the_elements_eV": {"Si": 0.01, "Ge": 0.01, "Zr": -1.13, "Ir": -0.56}, "cells": [{"contact_face": "(110)", "contact_strains_percent": [6.2, 6.2], "area_angstrom2": 43.5, "formula": "Ge23Ir22Si26Zr12", "electron_barrier_eV": 0.69, "hole_barrier_eV": 0.34, "interface_energy_J_per_m2": -0.06, "rough_electron_barriers_at_the_semiconductors_upper_and_lower_faces_from_the_field_in_its_middle_eV": [0.63, 0.76], "k_mesh": [6, 4, 1], "largest_force_eV_per_angstrom": 0.107, "relaxation_settled": true, "thickest_mixed_layer_angstrom": 2.4, "contact_atoms": 34, "contact_atoms_over_3.6_angstrom_from_the_semiconductors": 12, "structure_from_the_learned_potential": {"lattice_angstrom": [[0.0, 5.545, 0.0], [-7.841, 0.0, 0.0], [2.777, -2.658, 37.007]], "species": ["Ir", "Zr", "Zr", "Ir", "Si", "Ir", "Ir", "Ir", "Zr", "Zr", "Ir", "Si", "Ge", "Si", "Ge", "Si", "Si", "Si", "Ge", "Ge", "Si", "Si", "Ge", "Ge", "Si", "Si", "Ge", "Ge", "Si", "Si", "Ge", "Ge", "Si", "Si", "Ge", "Ge", "Si", "Si", "Ge", "Ge", "Si", "Si", "Ge", "Ge", "Si", "Si", "Ge", "Ge", "Si", "Ge", "Si", "Ge", "Ge", "Si", "Ge", "Si", "Ge", "Si", "Ir", "Zr", "Zr", "Ir", "Ir", "Ir", "Si", "Ir", "Zr", "Zr", "Ir", "Ir", "Ir", "Ir", "Zr", "Zr", "Ir", "Ir", "Ir", "Ir", "Zr", "Zr", "Ir", "Ir", "Ir"], "cartesian_positions_angstrom": [[-6.38, 4.689, -14.83], [-3.376, 0.349, -14.852], [-1.605, 3.111, -14.681], [-6.401, 1.946, -14.287], [-0.439, 0.334, -13.734], [-4.409, 3.649, -13.355], [-2.412, 1.897, -12.374], [-1.996, 4.73, -12.393], [-7.066, 3.586, -12.225], [-4.876, 0.575, -12.223], [-7.662, 0.888, -11.488], [-4.085, 3.242, -11.106], [-1.328, 2.49, -10.244], [-0.912, 4.999, -9.988], [-5.776, 1.702, -9.96], [-3.376, 5.207, -9.929], [-1.942, 2.718, -7.836], [-5.927, 2.848, -7.879], [-0.082, 4.224, -7.808], [-3.887, 4.128, -7.817], [-3.928, -0.008, -5.886], [0.021, 0.03, -5.859], [-5.871, 1.42, -5.914], [-1.96, 1.346, -5.873], [-1.96, 2.772, -3.921], [-5.881, 2.772, -3.921], [-3.921, 4.158, -3.921], [0.0, 4.158, -3.921], [0.0, 0.0, -1.96], [-3.921, 0.0, -1.96], [-1.96, 1.386, -1.96], [-5.881, 1.386, -1.96], [-5.881, 2.772, 0.0], [-1.96, 2.772, 0.0], [0.0, 4.158, 0.0], [-3.921, 4.158, 0.0], [-3.921, 0.0, 1.96], [0.0, 0.0, 1.96], [-5.881, 1.386, 1.96], [-1.96, 1.386, 1.96], [-1.96, 2.772, 3.921], [-5.881, 2.772, 3.921], [-3.921, 4.158, 3.921], [0.0, 4.158, 3.921], [0.008, -0.007, 5.911], [-3.938, -0.016, 5.896], [-1.979, 1.362, 5.897], [-5.865, 1.384, 5.85], [-2.022, 2.817, 7.812], [-7.841, 4.063, 7.817], [-5.828, 2.712, 7.841], [-3.905, 4.268, 7.939], [-5.823, 1.036, 9.639], [-7.716, 5.041, 10.006], [-2.339, 2.164, 10.1], [-3.648, 0.012, 10.165], [-6.495, 3.047, 10.919], [-4.205, 3.463, 11.238], [-1.404, 0.412, 11.5], [-6.6, 0.55, 12.612], [-0.787, 3.367, 12.576], [-3.593, 5.018, 12.9], [-3.243, 2.105, 12.936], [-5.769, 3.303, 13.352], [-1.499, 0.656, 13.912], [-7.701, 4.526, 14.874], [-4.593, 0.898, 15.088], [-2.794, 3.674, 15.121], [-7.332, 1.792, 14.978], [-5.486, 3.657, 15.99], [-1.615, 0.425, 16.288], [-3.546, 2.18, 17.292], [-6.669, 0.396, 17.427], [-0.598, 3.182, 17.423], [-3.778, 4.954, 17.616], [-1.788, 0.968, 18.796], [-5.721, 3.047, 18.5], [-7.667, 4.648, 19.624], [-2.847, 3.531, 19.844], [-4.596, 0.754, 19.916], [-7.484, 1.848, 20.068], [-5.569, 3.715, 21.012], [-1.648, 0.187, 21.201]]}, "structure_relaxed_in_r2scan": {"lattice_angstrom": [[0.0, 5.545, 0.0], [-7.841, 0.0, 0.0], [2.784, -2.703, 36.958]], "species": ["Ir", "Zr", "Zr", "Ir", "Si", "Ir", "Ir", "Ir", "Zr", "Zr", "Ir", "Si", "Ge", "Si", "Ge", "Si", "Si", "Si", "Ge", "Ge", "Si", "Si", "Ge", "Ge", "Si", "Si", "Ge", "Ge", "Si", "Si", "Ge", "Ge", "Si", "Si", "Ge", "Ge", "Si", "Si", "Ge", "Ge", "Si", "Si", "Ge", "Ge", "Si", "Si", "Ge", "Ge", "Si", "Ge", "Si", "Ge", "Ge", "Si", "Ge", "Si", "Ge", "Si", "Ir", "Zr", "Zr", "Ir", "Ir", "Ir", "Si", "Ir", "Zr", "Zr", "Ir", "Ir", "Ir", "Ir", "Zr", "Zr", "Ir", "Ir", "Ir", "Ir", "Zr", "Zr", "Ir", "Ir", "Ir"], "cartesian_positions_angstrom": [[-6.381, 4.75, -14.813], [-3.43, 0.334, -14.825], [-1.612, 3.126, -14.678], [-6.45, 1.997, -14.257], [-0.437, 0.396, -13.774], [-4.444, 3.648, -13.335], [-2.464, 1.953, -12.347], [-2.026, 4.778, -12.487], [-7.201, 3.578, -12.194], [-4.857, 0.59, -12.2], [-7.659, 0.86, -11.514], [-4.095, 3.22, -11.083], [-1.32, 2.381, -10.192], [-0.9, 4.947, -10.011], [-5.758, 1.606, -9.939], [-3.355, 5.194, -9.945], [-1.916, 2.729, -7.81], [-5.915, 2.828, -7.877], [-0.063, 4.23, -7.82], [-3.878, 4.134, -7.83], [-3.924, -0.01, -5.884], [0.031, 0.023, -5.856], [-5.867, 1.422, -5.905], [-1.953, 1.34, -5.87], [-1.96, 2.772, -3.921], [-5.881, 2.772, -3.921], [-3.921, 4.158, -3.921], [0.0, 4.158, -3.921], [0.0, 0.0, -1.96], [-3.921, 0.0, -1.96], [-1.96, 1.386, -1.96], [-5.881, 1.386, -1.96], [-5.881, 2.772, 0.0], [-1.96, 2.772, 0.0], [0.0, 4.158, 0.0], [-3.921, 4.158, 0.0], [-3.921, 0.0, 1.96], [0.0, 0.0, 1.96], [-5.881, 1.386, 1.96], [-1.96, 1.386, 1.96], [-1.96, 2.772, 3.921], [-5.881, 2.772, 3.921], [-3.921, 4.158, 3.921], [0.0, 4.158, 3.921], [0.004, -0.01, 5.907], [-3.948, -0.0, 5.883], [-1.98, 1.362, 5.892], [-5.879, 1.389, 5.844], [-2.028, 2.823, 7.8], [-7.836, 4.078, 7.836], [-5.83, 2.713, 7.824], [-3.92, 4.272, 7.918], [-5.806, 1.079, 9.655], [-7.698, 5.053, 10.031], [-2.394, 2.075, 10.058], [-3.661, -0.058, 10.148], [-6.496, 3.082, 10.948], [-4.186, 3.422, 11.284], [-1.38, 0.441, 11.534], [-6.562, 0.562, 12.567], [-0.799, 3.404, 12.617], [-3.566, 5.005, 12.888], [-3.182, 2.105, 12.98], [-5.726, 3.264, 13.353], [-1.428, 0.644, 13.934], [-7.712, 4.474, 14.916], [-4.55, 0.893, 15.064], [-2.747, 3.686, 15.122], [-7.278, 1.75, 14.975], [-5.409, 3.691, 15.954], [-1.634, 0.486, 16.29], [-3.652, 2.127, 17.329], [-6.619, 0.369, 17.405], [-0.572, 3.126, 17.397], [-3.732, 4.91, 17.615], [-1.81, 1.019, 18.783], [-5.813, 3.0, 18.416], [-7.633, 4.704, 19.585], [-2.83, 3.573, 19.824], [-4.564, 0.796, 19.938], [-7.54, 1.891, 20.069], [-5.553, 3.718, 20.916], [-1.658, 0.149, 21.153]]}}, {"contact_face": "(100)", "contact_strains_percent": [6.2, 0.1], "area_angstrom2": 87.0, "formula": "Ge52Ir41Si52Zr25", "electron_barrier_eV": 0.48, "hole_barrier_eV": 0.55, "interface_energy_J_per_m2": 0.38, "rough_electron_barriers_at_the_semiconductors_upper_and_lower_faces_from_the_field_in_its_middle_eV": [0.65, 0.31], "k_mesh": [6, 2, 1], "largest_force_eV_per_angstrom": 0.106, "relaxation_settled": true, "thickest_mixed_layer_angstrom": 2.4, "contact_atoms": 66, "contact_atoms_over_3.6_angstrom_from_the_semiconductors": 36, "structure_from_the_learned_potential": {"lattice_angstrom": [[0.0, 5.545, 0.0], [-15.682, 0.0, 0.0], [6.381, 2.509, 37.773]], "species": ["Ir", "Ir", "Ir", "Ir", "Ir", "Ir", "Zr", "Zr", "Zr", "Ir", "Si", "Ir", "Ir", "Ir", "Ir", "Zr", "Zr", "Zr", "Si", "Ge", "Si", "Ge", "Ge", "Si", "Zr", "Ge", "Si", "Ge", "Ge", "Si", "Si", "Ge", "Ge", "Si", "Si", "Ge", "Si", "Si", "Ge", "Si", "Ge", "Ge", "Si", "Si", "Si", "Si", "Ge", "Ge", "Ge", "Ge", "Si", "Si", "Si", "Si", "Ge", "Ge", "Ge", "Ge", "Si", "Si", "Si", "Si", "Ge", "Ge", "Ge", "Ge", "Si", "Si", "Si", "Si", "Ge", "Ge", "Ge", "Ge", "Si", "Si", "Si", "Si", "Ge", "Ge", "Ge", "Ge", "Si", "Si", "Si", "Si", "Ge", "Ge", "Ge", "Ge", "Si", "Si", "Si", "Si", "Ge", "Ge", "Ge", "Ge", "Si", "Si", "Ge", "Si", "Ge", "Ge", "Si", "Ge", "Ge", "Ge", "Si", "Si", "Si", "Ge", "Si", "Ge", "Ge", "Ge", "Si", "Ir", "Ge", "Ge", "Si", "Si", "Zr", "Zr", "Zr", "Ir", "Ir", "Ir", "Ir", "Ir", "Si", "Zr", "Zr", "Zr", "Ir", "Ir", "Ir", "Ir", "Ir", "Ir", "Zr", "Zr", "Zr", "Ir", "Ir", "Ir", "Ir", "Ir", "Ir", "Zr", "Zr", "Zr", "Ir", "Ir", "Ir", "Ir", "Ir", "Ir", "Zr", "Zr", "Zr", "Ir", "Ir", "Ir", "Ir", "Ir", "Ir", "Zr", "Zr", "Zr"], "cartesian_positions_angstrom": [[-6.221, 2.114, -15.574], [-11.391, 2.154, -15.438], [-1.135, 2.192, -15.485], [-1.438, 4.96, -15.247], [-11.854, 4.912, -15.159], [-6.437, 4.914, -15.173], [-14.356, 0.575, -14.677], [-3.884, 0.756, -14.722], [-9.139, 0.555, -14.658], [-13.133, 3.044, -13.66], [-5.277, 3.318, -13.734], [-2.814, 3.301, -13.575], [-7.787, 3.148, -13.584], [-0.105, 3.479, -13.346], [-10.528, 3.488, -13.207], [-1.323, 0.727, -12.868], [-6.541, 0.77, -12.849], [-11.751, 0.699, -12.797], [-14.499, 1.864, -12.132], [-3.959, 5.086, -12.132], [-9.171, 1.889, -12.097], [-8.803, 4.817, -12.024], [-14.385, 4.926, -11.935], [-1.501, 3.424, -11.461], [-4.041, 2.247, -11.455], [-12.058, 3.72, -11.304], [-0.392, 5.038, -10.112], [-13.322, 1.939, -10.01], [-6.005, 1.259, -9.854], [-7.922, 5.387, -9.809], [-11.7, 0.15, -9.801], [-1.91, 1.35, -9.785], [-9.672, 1.436, -9.754], [-3.95, 5.45, -9.742], [-5.912, 2.659, -7.888], [-15.706, 4.18, -7.871], [-1.893, 2.698, -7.802], [-13.7, 2.897, -7.855], [-11.762, 4.303, -7.81], [-9.834, 2.844, -7.835], [-7.818, 4.091, -7.818], [-3.908, 4.012, -7.824], [-11.758, 0.064, -5.838], [-7.84, -0.002, -5.892], [-3.928, -0.049, -5.905], [0.012, 0.012, -5.899], [-13.723, 1.432, -5.919], [-9.792, 1.416, -5.89], [-5.871, 1.358, -5.877], [-1.966, 1.339, -5.85], [-9.802, 2.772, -3.921], [-5.881, 2.772, -3.921], [-1.96, 2.772, -3.921], [-13.722, 2.772, -3.921], [-11.762, 4.158, -3.921], [-7.841, 4.158, -3.921], [-3.921, 4.158, -3.921], [0.0, 4.158, -3.921], [-7.841, 0.0, -1.96], [-3.921, 0.0, -1.96], [0.0, 0.0, -1.96], [-11.762, 0.0, -1.96], [-9.802, 1.386, -1.96], [-5.881, 1.386, -1.96], [-1.96, 1.386, -1.96], [-13.722, 1.386, -1.96], [-5.881, 2.772, 0.0], [-1.96, 2.772, 0.0], [-13.722, 2.772, 0.0], [-9.802, 2.772, 0.0], [-7.841, 4.158, 0.0], [-3.921, 4.158, 0.0], [0.0, 4.158, 0.0], [-11.762, 4.158, 0.0], [-3.921, 0.0, 1.96], [0.0, 0.0, 1.96], [-11.762, 0.0, 1.96], [-7.841, 0.0, 1.96], [-5.881, 1.386, 1.96], [-1.96, 1.386, 1.96], [-13.722, 1.386, 1.96], [-9.802, 1.386, 1.96], [-1.96, 2.772, 3.921], [-13.722, 2.772, 3.921], [-9.802, 2.772, 3.921], [-5.881, 2.772, 3.921], [-3.921, 4.158, 3.921], [0.0, 4.158, 3.921], [-11.762, 4.158, 3.921], [-7.841, 4.158, 3.921], [-0.004, 0.046, 5.854], [-11.73, -0.003, 5.894], [-7.846, -0.087, 5.961], [-3.958, -0.006, 5.906], [-1.99, 1.398, 5.887], [-13.694, 1.399, 5.89], [-9.752, 1.359, 5.854], [-5.933, 1.356, 5.861], [-13.686, 2.857, 7.811], [-1.996, 2.839, 7.818], [-15.683, 4.186, 7.778], [-6.03, 2.758, 7.801], [-11.643, 4.119, 7.836], [-4.038, 4.094, 7.851], [-9.674, 2.721, 7.818], [-7.86, 4.285, 8.127], [-2.063, 1.332, 9.644], [-13.674, 1.393, 9.675], [-0.012, 0.004, 9.748], [-11.639, -0.009, 9.792], [-9.642, 1.434, 9.804], [-6.092, 1.438, 9.815], [-4.026, 5.459, 9.83], [-10.182, 3.392, 11.064], [-15.478, 3.473, 11.196], [-7.855, 4.608, 11.208], [-5.737, 3.193, 11.411], [-8.002, 1.466, 11.616], [-13.073, 4.663, 11.738], [-2.885, 4.699, 11.861], [-13.008, 1.69, 11.991], [-2.586, 1.731, 11.952], [-10.465, 0.367, 12.524], [-5.365, 0.373, 12.546], [-0.036, 0.568, 12.639], [-11.579, 3.228, 13.078], [-4.154, 2.932, 13.184], [-1.315, 3.322, 13.173], [-6.867, 3.29, 13.522], [-14.33, 2.933, 13.509], [-9.175, 2.815, 13.532], [-7.841, 0.267, 14.47], [-13.066, 0.257, 14.445], [-2.694, 0.419, 14.477], [-15.622, 4.776, 14.982], [-10.591, 1.675, 15.131], [-10.214, 4.497, 15.071], [-5.105, 4.666, 15.05], [-5.457, 1.888, 15.321], [-0.36, 1.988, 15.318], [-2.759, 3.175, 16.068], [-13.14, 3.016, 16.056], [-7.902, 3.069, 16.215], [-14.409, 0.631, 16.916], [-9.18, 0.58, 17.022], [-3.957, 0.57, 17.018], [-1.342, 0.066, 17.006], [-11.79, -0.007, 16.9], [-6.562, 0.027, 17.026], [-0.142, 3.057, 17.912], [-10.544, 3.073, 17.92], [-5.308, 3.051, 17.992], [-12.836, 1.574, 18.796], [-7.658, 1.575, 18.935], [-2.467, 1.47, 18.97], [-13.392, 4.342, 18.611], [-8.138, 4.346, 18.733], [-2.873, 4.258, 18.688], [-0.006, 0.285, 19.586], [-10.477, 0.304, 19.604], [-5.242, 0.282, 19.69], [-11.872, 3.386, 20.53], [-6.637, 3.388, 20.667], [-1.444, 3.25, 20.668], [-14.498, 2.786, 20.479], [-9.254, 2.833, 20.625], [-4.055, 2.782, 20.608], [-13.106, 0.436, 21.411], [-7.929, 0.285, 21.517], [-2.601, 0.246, 21.538]]}, "structure_relaxed_in_r2scan": {"lattice_angstrom": [[0.0, 5.545, 0.0], [-15.682, 0.0, 0.0], [6.432, 2.483, 37.741]], "species": ["Ir", "Ir", "Ir", "Ir", "Ir", "Ir", "Zr", "Zr", "Zr", "Ir", "Si", "Ir", "Ir", "Ir", "Ir", "Zr", "Zr", "Zr", "Si", "Ge", "Si", "Ge", "Ge", "Si", "Zr", "Ge", "Si", "Ge", "Ge", "Si", "Si", "Ge", "Ge", "Si", "Si", "Ge", "Si", "Si", "Ge", "Si", "Ge", "Ge", "Si", "Si", "Si", "Si", "Ge", "Ge", "Ge", "Ge", "Si", "Si", "Si", "Si", "Ge", "Ge", "Ge", "Ge", "Si", "Si", "Si", "Si", "Ge", "Ge", "Ge", "Ge", "Si", "Si", "Si", "Si", "Ge", "Ge", "Ge", "Ge", "Si", "Si", "Si", "Si", "Ge", "Ge", "Ge", "Ge", "Si", "Si", "Si", "Si", "Ge", "Ge", "Ge", "Ge", "Si", "Si", "Si", "Si", "Ge", "Ge", "Ge", "Ge", "Si", "Si", "Ge", "Si", "Ge", "Ge", "Si", "Ge", "Ge", "Ge", "Si", "Si", "Si", "Ge", "Si", "Ge", "Ge", "Ge", "Si", "Ir", "Ge", "Ge", "Si", "Si", "Zr", "Zr", "Zr", "Ir", "Ir", "Ir", "Ir", "Ir", "Si", "Zr", "Zr", "Zr", "Ir", "Ir", "Ir", "Ir", "Ir", "Ir", "Zr", "Zr", "Zr", "Ir", "Ir", "Ir", "Ir", "Ir", "Ir", "Zr", "Zr", "Zr", "Ir", "Ir", "Ir", "Ir", "Ir", "Ir", "Zr", "Zr", "Zr", "Ir", "Ir", "Ir", "Ir", "Ir", "Ir", "Zr", "Zr", "Zr"], "cartesian_positions_angstrom": [[-6.335, 2.022, -15.6], [-11.346, 2.124, -15.373], [-1.1, 2.058, -15.385], [-1.554, 4.879, -15.358], [-11.823, 4.899, -15.216], [-6.376, 4.89, -15.173], [-14.374, 0.653, -14.696], [-3.871, 0.771, -14.742], [-9.092, 0.697, -14.648], [-13.171, 3.078, -13.71], [-5.288, 3.261, -13.802], [-2.843, 3.234, -13.575], [-7.789, 3.141, -13.557], [-0.126, 3.619, -13.407], [-10.562, 3.55, -13.166], [-1.323, 0.701, -12.885], [-6.544, 0.772, -12.876], [-11.743, 0.729, -12.864], [-14.533, 1.96, -12.133], [-4.008, 5.09, -12.144], [-9.2, 1.969, -12.042], [-8.791, 4.822, -12.018], [-14.417, 5.001, -11.925], [-1.488, 3.355, -11.473], [-4.1, 2.329, -11.443], [-12.064, 3.84, -11.272], [-0.412, 4.95, -10.083], [-13.292, 2.034, -10.033], [-6.026, 1.235, -9.874], [-7.959, 5.365, -9.775], [-11.708, 0.21, -9.754], [-1.872, 1.37, -9.838], [-9.652, 1.461, -9.718], [-3.92, 5.473, -9.774], [-5.912, 2.642, -7.901], [-15.714, 4.182, -7.823], [-1.898, 2.694, -7.815], [-13.708, 2.897, -7.835], [-11.773, 4.319, -7.792], [-9.844, 2.855, -7.799], [-7.82, 4.077, -7.792], [-3.913, 4.02, -7.852], [-11.754, 0.064, -5.817], [-7.832, -0.001, -5.888], [-3.934, -0.061, -5.907], [-0.0, 0.028, -5.878], [-13.721, 1.425, -5.909], [-9.794, 1.411, -5.882], [-5.867, 1.361, -5.88], [-1.984, 1.344, -5.858], [-9.802, 2.772, -3.921], [-5.881, 2.772, -3.921], [-1.96, 2.772, -3.921], [-13.722, 2.772, -3.921], [-11.762, 4.158, -3.921], [-7.841, 4.158, -3.921], [-3.921, 4.158, -3.921], [0.0, 4.158, -3.921], [-7.841, 0.0, -1.96], [-3.921, 0.0, -1.96], [0.0, 0.0, -1.96], [-11.762, 0.0, -1.96], [-9.802, 1.386, -1.96], [-5.881, 1.386, -1.96], [-1.96, 1.386, -1.96], [-13.722, 1.386, -1.96], [-5.881, 2.772, 0.0], [-1.96, 2.772, 0.0], [-13.722, 2.772, 0.0], [-9.802, 2.772, 0.0], [-7.841, 4.158, 0.0], [-3.921, 4.158, 0.0], [0.0, 4.158, 0.0], [-11.762, 4.158, 0.0], [-3.921, 0.0, 1.96], [0.0, 0.0, 1.96], [-11.762, 0.0, 1.96], [-7.841, 0.0, 1.96], [-5.881, 1.386, 1.96], [-1.96, 1.386, 1.96], [-13.722, 1.386, 1.96], [-9.802, 1.386, 1.96], [-1.96, 2.772, 3.921], [-13.722, 2.772, 3.921], [-9.802, 2.772, 3.921], [-5.881, 2.772, 3.921], [-3.921, 4.158, 3.921], [0.0, 4.158, 3.921], [-11.762, 4.158, 3.921], [-7.841, 4.158, 3.921], [0.003, 0.048, 5.835], [-11.748, -0.007, 5.89], [-7.846, -0.044, 5.934], [-3.941, -0.009, 5.894], [-1.978, 1.396, 5.878], [-13.7, 1.402, 5.888], [-9.781, 1.358, 5.855], [-5.909, 1.353, 5.85], [-13.703, 2.858, 7.806], [-1.959, 2.852, 7.788], [-15.671, 4.217, 7.764], [-5.952, 2.694, 7.82], [-11.677, 4.133, 7.84], [-4.005, 4.086, 7.824], [-9.76, 2.681, 7.842], [-7.856, 4.151, 7.988], [-2.035, 1.374, 9.638], [-13.699, 1.447, 9.725], [-0.002, 0.048, 9.714], [-11.71, 0.007, 9.79], [-9.746, 1.468, 9.856], [-5.994, 1.369, 9.813], [-3.9, 5.45, 9.779], [-10.053, 3.448, 11.1], [-15.491, 3.536, 11.143], [-7.713, 4.78, 10.553], [-5.968, 3.126, 11.474], [-8.017, 1.444, 11.596], [-13.054, 4.631, 11.757], [-2.94, 4.71, 11.892], [-13.026, 1.715, 12.057], [-2.594, 1.846, 11.906], [-10.494, 0.381, 12.536], [-5.441, 0.311, 12.566], [-0.052, 0.638, 12.626], [-11.542, 3.271, 13.119], [-4.217, 2.932, 13.151], [-1.283, 3.389, 13.142], [-6.853, 2.968, 13.692], [-14.276, 3.036, 13.605], [-9.159, 2.732, 13.547], [-7.904, 0.194, 14.499], [-13.11, 0.196, 14.47], [-2.766, 0.621, 14.423], [-15.681, 4.886, 14.968], [-10.619, 1.567, 15.096], [-10.187, 4.411, 15.142], [-5.182, 4.698, 14.981], [-5.171, 1.908, 15.469], [-0.391, 2.068, 15.318], [-2.66, 3.406, 16.049], [-12.987, 2.958, 16.006], [-7.879, 3.058, 16.236], [-14.438, 0.688, 16.918], [-9.255, 0.612, 17.094], [-4.038, 0.224, 17.15], [-1.372, 0.194, 17.026], [-11.824, -0.042, 16.901], [-6.658, 0.076, 16.929], [-0.062, 3.178, 17.829], [-10.467, 3.105, 17.904], [-5.209, 3.078, 17.925], [-12.739, 1.727, 18.669], [-7.576, 1.724, 18.84], [-2.582, 2.009, 18.468], [-13.42, 4.531, 18.719], [-8.062, 4.49, 18.813], [-2.654, 4.73, 19.127], [-0.049, 0.352, 19.604], [-10.465, 0.362, 19.624], [-5.272, 0.354, 19.725], [-11.844, 3.468, 20.497], [-6.622, 3.425, 20.697], [-1.414, 2.938, 20.618], [-14.45, 2.761, 20.417], [-9.261, 2.831, 20.533], [-4.039, 2.841, 20.503], [-13.13, 0.452, 21.37], [-7.947, 0.328, 21.527], [-2.618, 0.423, 21.522]]}}, {"contact_face": "(100)", "contact_strains_percent": [6.2, 0.1], "area_angstrom2": 87.0, "formula": "Ge51Ir44Si51Zr26", "electron_barrier_eV": 0.52, "hole_barrier_eV": 0.52, "interface_energy_J_per_m2": 0.42, "rough_electron_barriers_at_the_semiconductors_upper_and_lower_faces_from_the_field_in_its_middle_eV": [0.29, 0.75], "depth_of_the_deepest_atom_whose_bonding_differs_from_the_bulks_angstrom": 3.9, "k_mesh": [4, 2, 1], "largest_force_eV_per_angstrom": 0.076, "relaxation_settled": true, "thickest_mixed_layer_angstrom": 3.3, "contact_atoms": 70, "contact_atoms_over_3.6_angstrom_from_the_semiconductors": 36, "structure_from_the_learned_potential": {"lattice_angstrom": [[-7.841, 0.0, 0.0], [-3.921, -11.089, 0.0], [2.149, 2.106, 37.841]], "species": ["Ir", "Ir", "Ir", "Ir", "Ir", "Ir", "Zr", "Zr", "Zr", "Ir", "Ir", "Si", "Ge", "Ir", "Ir", "Ge", "Zr", "Zr", "Si", "Si", "Ge", "Si", "Ir", "Ge", "Zr", "Ir", "Ge", "Zr", "Ge", "Si", "Ge", "Si", "Si", "Ge", "Ge", "Si", "Ge", "Si", "Si", "Ge", "Si", "Ge", "Si", "Si", "Si", "Si", "Ge", "Ge", "Ge", "Ge", "Si", "Si", "Si", "Si", "Ge", "Ge", "Ge", "Ge", "Si", "Si", "Si", "Si", "Ge", "Ge", "Ge", "Ge", "Si", "Si", "Si", "Si", "Ge", "Ge", "Ge", "Ge", "Si", "Si", "Si", "Si", "Ge", "Ge", "Ge", "Ge", "Si", "Si", "Si", "Si", "Ge", "Ge", "Ge", "Ge", "Si", "Si", "Si", "Si", "Ge", "Ge", "Ge", "Ge", "Si", "Ge", "Si", "Ge", "Ge", "Ge", "Si", "Si", "Zr", "Ge", "Si", "Ge", "Si", "Si", "Ge", "Ge", "Si", "Si", "Ir", "Ge", "Si", "Ir", "Ge", "Si", "Ge", "Si", "Zr", "Zr", "Zr", "Ir", "Ir", "Ir", "Ir", "Ir", "Ir", "Zr", "Zr", "Zr", "Ir", "Ir", "Ir", "Ir", "Ir", "Ir", "Zr", "Zr", "Zr", "Ir", "Ir", "Ir", "Ir", "Ir", "Ir", "Zr", "Zr", "Zr", "Ir", "Ir", "Ir", "Ir", "Ir", "Ir", "Zr", "Zr", "Zr", "Ir", "Ir", "Ir", "Ir", "Ir", "Ir", "Zr", "Zr", "Zr"], "cartesian_positions_angstrom": [[-9.731, -7.592, -15.33], [-5.634, -3.715, -15.364], [-1.996, -0.337, -15.138], [-7.867, -2.232, -15.138], [-3.876, -5.755, -15.061], [-7.734, -9.442, -14.772], [-2.798, -2.942, -14.505], [-6.456, -6.738, -14.391], [-10.481, -10.395, -14.333], [-5.194, -9.373, -13.596], [-5.668, -1.848, -13.418], [-3.653, -7.529, -13.535], [-3.725, -0.213, -13.17], [-9.642, -5.702, -13.286], [-7.359, -4.177, -13.331], [-8.688, -8.197, -12.981], [-4.62, -4.824, -12.605], [-0.845, -1.184, -12.663], [-1.798, -3.72, -12.025], [-3.901, -2.275, -11.705], [-7.318, -6.214, -11.781], [-3.866, -9.572, -11.636], [-5.02, -7.394, -11.506], [-6.72, -2.889, -11.402], [-10.107, -7.233, -10.96], [-3.36, -0.324, -10.525], [-8.555, -9.271, -10.118], [-6.224, -0.404, -10.533], [-6.062, -9.06, -9.95], [-1.044, -0.216, -10.057], [-2.246, -4.374, -9.756], [-4.389, -5.869, -9.768], [-8.048, -5.658, -9.527], [-6.101, -4.224, -9.477], [-3.878, -1.226, -8.165], [-9.668, -8.449, -7.921], [-7.941, -1.355, -7.983], [-2.076, -2.815, -7.914], [-5.836, -8.348, -7.696], [-3.851, -7.049, -7.743], [-5.871, -2.604, -7.805], [-7.793, -6.993, -7.594], [-7.824, -5.462, -5.808], [-3.883, -5.538, -5.88], [-3.933, -0.069, -5.978], [-0.03, -0.047, -5.93], [-9.812, -9.766, -5.902], [-5.907, -9.777, -5.823], [-5.839, -4.103, -5.885], [-1.96, -4.122, -5.889], [-5.881, -2.772, -3.921], [-1.96, -2.772, -3.921], [-5.881, -8.317, -3.921], [-9.802, -8.317, -3.921], [-7.841, -6.931, -3.921], [-3.921, -6.931, -3.921], [-3.921, -1.386, -3.921], [-7.841, -1.386, -3.921], [-3.921, 0.0, -1.96], [0.0, 0.0, -1.96], [-3.921, -5.545, -1.96], [-7.841, -5.545, -1.96], [-5.881, -4.158, -1.96], [-1.96, -4.158, -1.96], [-5.881, -9.703, -1.96], [-9.802, -9.703, -1.96], [-5.881, -8.317, 0.0], [-9.802, -8.317, 0.0], [-1.96, -2.772, 0.0], [-5.881, -2.772, 0.0], [-3.921, -1.386, 0.0], [-7.841, -1.386, 0.0], [-3.921, -6.931, 0.0], [-7.841, -6.931, 0.0], [-3.921, -5.545, 1.96], [-7.841, -5.545, 1.96], [0.0, 0.0, 1.96], [-3.921, 0.0, 1.96], [-5.881, -9.703, 1.96], [-9.802, -9.703, 1.96], [-1.96, -4.158, 1.96], [-5.881, -4.158, 1.96], [-1.96, -2.772, 3.921], [-5.881, -2.772, 3.921], [-9.802, -8.317, 3.921], [-5.881, -8.317, 3.921], [-3.921, -6.931, 3.921], [-7.841, -6.931, 3.921], [-7.841, -1.386, 3.921], [-3.921, -1.386, 3.921], [-0.004, 0.028, 5.898], [-3.917, 0.023, 5.9], [-7.848, -5.582, 5.895], [-3.925, -5.583, 5.901], [-1.969, -4.194, 5.865], [-5.896, -4.206, 5.828], [-9.801, -9.678, 5.916], [-5.871, -9.673, 5.917], [-5.934, -2.718, 7.666], [-3.959, -1.425, 7.846], [-1.952, -2.753, 7.77], [-3.874, -6.942, 7.902], [-7.885, -1.354, 7.841], [-7.807, -6.886, 7.936], [-5.848, -8.346, 7.973], [-9.748, -8.323, 7.969], [-7.779, -10.05, 9.275], [-5.801, -4.041, 9.595], [-3.841, -5.4, 9.74], [-1.891, -4.032, 9.773], [-7.703, -5.438, 9.883], [-0.417, -0.556, 10.102], [-5.297, -9.105, 10.293], [-9.733, -8.576, 10.502], [-4.603, -1.238, 10.512], [-10.348, -10.754, 11.289], [-2.542, -0.114, 11.261], [-6.327, -6.696, 11.518], [-2.712, -2.626, 11.615], [-5.196, -3.139, 11.83], [-7.464, -2.08, 11.887], [-7.666, -9.392, 12.144], [-3.661, -5.832, 12.111], [-9.267, -7.23, 12.45], [-4.184, -8.505, 12.848], [-8.368, -4.676, 12.83], [-4.479, -0.892, 13.239], [-7.276, -0.086, 13.478], [-7.065, -7.668, 13.618], [-3.297, -3.914, 13.624], [-5.691, -5.317, 13.591], [-1.576, -1.752, 13.537], [-9.397, -9.167, 13.839], [-6.197, -10.176, 14.647], [-6.474, -2.858, 14.643], [-2.511, -6.387, 14.826], [-7.546, -5.836, 15.516], [-3.704, -9.456, 15.501], [-3.463, -2.026, 15.508], [-1.252, -3.619, 15.35], [-9.544, -11.249, 15.592], [-5.177, -7.186, 15.47], [-0.578, -0.973, 16.366], [-8.389, -8.365, 16.352], [-4.513, -4.599, 16.428], [-7.135, -3.796, 17.165], [-7.261, -10.968, 17.014], [-3.194, -7.55, 17.286], [-9.465, -5.302, 17.354], [-5.186, -1.89, 17.502], [-5.507, -8.972, 17.443], [-2.542, -2.741, 18.203], [-10.312, -10.164, 18.158], [-6.439, -6.478, 18.172], [-3.749, -5.56, 18.948], [-7.576, -1.752, 18.79], [-7.721, -9.304, 19.01], [-5.692, -3.664, 19.371], [-5.67, -11.027, 19.144], [-9.302, -7.136, 19.256], [-4.522, -0.908, 19.974], [-4.473, -8.256, 19.956], [-8.363, -4.525, 19.955], [-3.344, -3.606, 20.7], [-11.245, -10.92, 20.608], [-7.111, -7.46, 20.825], [-5.222, -5.56, 21.124], [-1.287, -1.849, 20.906], [-9.34, -9.072, 21.126], [-6.496, -2.765, 21.804], [-6.487, -10.093, 21.636], [-2.439, -6.421, 21.68]]}, "structure_relaxed_in_r2scan": {"lattice_angstrom": [[-7.841, 0.0, 0.0], [-3.921, -11.089, 0.0], [2.173, 2.1, 37.835]], "species": ["Ir", "Ir", "Ir", "Ir", "Ir", "Ir", "Zr", "Zr", "Zr", "Ir", "Ir", "Si", "Ge", "Ir", "Ir", "Ge", "Zr", "Zr", "Si", "Si", "Ge", "Si", "Ir", "Ge", "Zr", "Ir", "Ge", "Zr", "Ge", "Si", "Ge", "Si", "Si", "Ge", "Ge", "Si", "Ge", "Si", "Si", "Ge", "Si", "Ge", "Si", "Si", "Si", "Si", "Ge", "Ge", "Ge", "Ge", "Si", "Si", "Si", "Si", "Ge", "Ge", "Ge", "Ge", "Si", "Si", "Si", "Si", "Ge", "Ge", "Ge", "Ge", "Si", "Si", "Si", "Si", "Ge", "Ge", "Ge", "Ge", "Si", "Si", "Si", "Si", "Ge", "Ge", "Ge", "Ge", "Si", "Si", "Si", "Si", "Ge", "Ge", "Ge", "Ge", "Si", "Si", "Si", "Si", "Ge", "Ge", "Ge", "Ge", "Si", "Ge", "Si", "Ge", "Ge", "Ge", "Si", "Si", "Zr", "Ge", "Si", "Ge", "Si", "Si", "Ge", "Ge", "Si", "Si", "Ir", "Ge", "Si", "Ir", "Ge", "Si", "Ge", "Si", "Zr", "Zr", "Zr", "Ir", "Ir", "Ir", "Ir", "Ir", "Ir", "Zr", "Zr", "Zr", "Ir", "Ir", "Ir", "Ir", "Ir", "Ir", "Zr", "Zr", "Zr", "Ir", "Ir", "Ir", "Ir", "Ir", "Ir", "Zr", "Zr", "Zr", "Ir", "Ir", "Ir", "Ir", "Ir", "Ir", "Zr", "Zr", "Zr", "Ir", "Ir", "Ir", "Ir", "Ir", "Ir", "Zr", "Zr", "Zr"], "cartesian_positions_angstrom": [[-9.804, -7.602, -15.373], [-5.68, -3.714, -15.416], [-2.001, -0.284, -15.244], [-7.906, -2.165, -15.066], [-3.964, -5.74, -15.09], [-7.784, -9.457, -14.86], [-2.866, -2.924, -14.517], [-6.514, -6.726, -14.427], [-10.587, -10.362, -14.295], [-5.283, -9.338, -13.609], [-5.696, -1.882, -13.343], [-3.693, -7.502, -13.575], [-3.692, -0.211, -13.233], [-9.71, -5.636, -13.35], [-7.357, -4.225, -13.394], [-8.744, -8.181, -13.064], [-4.668, -4.83, -12.631], [-0.964, -1.194, -12.636], [-1.825, -3.755, -12.007], [-3.774, -2.225, -11.785], [-7.332, -6.281, -11.825], [-3.918, -9.562, -11.662], [-5.018, -7.401, -11.54], [-6.968, -2.934, -11.394], [-10.082, -7.292, -10.989], [-3.315, -0.324, -10.45], [-8.596, -9.314, -10.006], [-6.075, -0.366, -11.075], [-6.061, -9.088, -9.954], [-0.933, -0.239, -10.012], [-2.236, -4.426, -9.752], [-4.386, -5.885, -9.794], [-7.99, -5.664, -9.567], [-6.059, -4.188, -9.515], [-3.833, -1.258, -8.157], [-9.654, -8.418, -7.862], [-7.94, -1.373, -7.958], [-2.051, -2.851, -7.881], [-5.827, -8.342, -7.705], [-3.855, -7.017, -7.748], [-5.85, -2.596, -7.808], [-7.781, -6.972, -7.605], [-7.804, -5.456, -5.806], [-3.89, -5.532, -5.866], [-3.918, -0.07, -5.978], [-0.033, -0.042, -5.919], [-9.806, -9.772, -5.885], [-5.905, -9.767, -5.826], [-5.834, -4.084, -5.89], [-1.953, -4.142, -5.868], [-5.881, -2.772, -3.921], [-1.96, -2.772, -3.921], [-5.881, -8.317, -3.921], [-9.802, -8.317, -3.921], [-7.841, -6.931, -3.921], [-3.921, -6.931, -3.921], [-3.921, -1.386, -3.921], [-7.841, -1.386, -3.921], [-3.921, 0.0, -1.96], [0.0, 0.0, -1.96], [-3.921, -5.545, -1.96], [-7.841, -5.545, -1.96], [-5.881, -4.158, -1.96], [-1.96, -4.158, -1.96], [-5.881, -9.703, -1.96], [-9.802, -9.703, -1.96], [-5.881, -8.317, 0.0], [-9.802, -8.317, 0.0], [-1.96, -2.772, 0.0], [-5.881, -2.772, 0.0], [-3.921, -1.386, 0.0], [-7.841, -1.386, 0.0], [-3.921, -6.931, 0.0], [-7.841, -6.931, 0.0], [-3.921, -5.545, 1.96], [-7.841, -5.545, 1.96], [0.0, 0.0, 1.96], [-3.921, 0.0, 1.96], [-5.881, -9.703, 1.96], [-9.802, -9.703, 1.96], [-1.96, -4.158, 1.96], [-5.881, -4.158, 1.96], [-1.96, -2.772, 3.921], [-5.881, -2.772, 3.921], [-9.802, -8.317, 3.921], [-5.881, -8.317, 3.921], [-3.921, -6.931, 3.921], [-7.841, -6.931, 3.921], [-7.841, -1.386, 3.921], [-3.921, -1.386, 3.921], [-0.002, 0.041, 5.887], [-3.914, 0.022, 5.904], [-7.843, -5.574, 5.884], [-3.918, -5.576, 5.895], [-1.97, -4.191, 5.86], [-5.888, -4.205, 5.821], [-9.793, -9.677, 5.918], [-5.871, -9.66, 5.94], [-5.933, -2.729, 7.66], [-3.96, -1.434, 7.856], [-1.933, -2.748, 7.749], [-3.842, -6.907, 7.923], [-7.872, -1.346, 7.805], [-7.8, -6.872, 7.934], [-5.804, -8.313, 7.995], [-9.741, -8.322, 7.955], [-7.77, -9.993, 9.155], [-5.822, -4.029, 9.591], [-3.809, -5.336, 9.743], [-1.849, -3.983, 9.78], [-7.704, -5.456, 9.895], [-0.352, -0.602, 10.062], [-5.139, -9.228, 10.222], [-9.728, -8.588, 10.559], [-4.499, -1.192, 10.487], [-10.303, -10.77, 11.256], [-2.454, -0.107, 11.262], [-6.28, -6.655, 11.509], [-2.663, -2.595, 11.634], [-5.109, -3.138, 11.778], [-7.423, -2.107, 11.893], [-7.63, -9.403, 12.127], [-3.661, -5.8, 12.109], [-9.192, -7.235, 12.456], [-4.173, -8.498, 12.788], [-8.381, -4.684, 12.88], [-4.491, -0.881, 13.228], [-7.311, -0.064, 13.418], [-7.029, -7.658, 13.584], [-3.275, -3.917, 13.655], [-5.699, -5.243, 13.622], [-1.543, -1.772, 13.542], [-9.378, -9.184, 13.812], [-6.161, -10.172, 14.586], [-6.503, -2.827, 14.67], [-2.531, -6.391, 14.79], [-7.623, -5.812, 15.465], [-3.734, -9.391, 15.428], [-3.503, -1.992, 15.465], [-1.278, -3.572, 15.446], [-9.586, -11.244, 15.587], [-5.225, -7.144, 15.498], [-0.643, -0.923, 16.364], [-8.427, -8.36, 16.293], [-4.52, -4.604, 16.38], [-7.136, -3.847, 17.185], [-7.263, -10.992, 17.0], [-3.21, -7.586, 17.264], [-9.489, -5.336, 17.378], [-5.234, -1.927, 17.456], [-5.528, -9.018, 17.387], [-2.532, -2.738, 18.154], [-10.29, -10.2, 18.139], [-6.447, -6.495, 18.122], [-3.786, -5.599, 18.935], [-7.599, -1.774, 18.759], [-7.746, -9.352, 18.992], [-5.706, -3.663, 19.378], [-5.663, -10.995, 19.15], [-9.34, -7.212, 19.215], [-4.553, -0.937, 19.968], [-4.508, -8.299, 19.908], [-8.407, -4.542, 19.928], [-3.355, -3.61, 20.645], [-11.218, -10.998, 20.606], [-7.136, -7.429, 20.722], [-5.255, -5.576, 21.07], [-1.281, -1.857, 20.873], [-9.342, -9.076, 21.112], [-6.563, -2.773, 21.781], [-6.549, -10.043, 21.66], [-2.496, -6.449, 21.651]]}}], "notes_on_the_results": {"notes": ["in all of its cells the two crystals have mixed, so the interface isn't abrupt: the barrier there is that of the mixed layer found, and not of the contact's own crystal and face, and the interface energy includes the heat of that reaction, as far as this thin cell and short search let it go", "the search could add or remove atoms at the chemical potentials given, as if from a reservoir, and the interface energy includes what that gained; had the two crystals been their only source, with pure elements left over, the same cells would give 0.62 J/m², or less if those elements reacted in turn"]}, "run_times": ["structure search with the learned potential PET-MAD, 3 runs (83 to 172 atoms): 671 to 1,298 s each on 16 vCPUs (AMD EPYC).", "r²SCAN relaxation in our DFT code, 3 runs (83 to 172 atoms): 179 to 1,045 s each on 16 vCPUs (Intel Xeon).", "r²SCAN single point in our DFT code (83 atoms): 221 s on 16 vCPUs (AMD EPYC).", "r²SCAN single point in our DFT code (170 atoms): 156 s on 60 vCPUs (AMD EPYC).", "r²SCAN single point in our DFT code (172 atoms): 716 s on 16 vCPUs (Intel Xeon)."]}